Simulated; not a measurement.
{"formula": "Sr7Mn4O12", "space_group": "P2_1/c", "property": "dielectric response", "method": {"name": "r²SCAN+U (U = 1.7 eV on Mn) finite displacements for the vibrations and the Born charges, by forces and Berry phases, and HSE06 perturbation theory for the electronic permittivity, at 0 K, in its magnetic order", "program": "dft", "known_error": "In our tests of this method on magnetic insulators in which HSE06 gave a value, most of them with a U, the electronic permittivity was typically 5% from the measured one (12 crystals, whose mean errors reached 10%), and the static one typically 7% (15, many measured at room temperature, whose mean errors reached 21%)."}, "notes": ["Perturbation theory here doesn't take r²SCAN with spin, so the electronic permittivity is HSE06's, on the same structure.", "The indices and the reflectance, at normal incidence, hold well below the gap and above the vibrations, and the polarisability is by Clausius and Mossotti's relation. A single permittivity is a mean over directions, and the single index and the reflectance follow from the mean electronic permittivity. The principal indices are listed lowest first, and the birefringence is their spread.", "Tensors have x along a and y in the plane of a and b, and a Born tensor is that of the atom at its site's listed position, with a row for each direction of the field. An element's sites are numbered in the structure's order.", "The listed frequencies are harmonic, at Γ and transverse, with each degenerate set given once. Stability away from Γ wasn't calculated.", "The remaining notes are on the crystal's structure and ground state.", "In our tests on oxides, the gap in r²SCAN with a U missed measured ones by 0.5 eV on average, and was about as often too wide as too narrow.", "r²SCAN+U can choose the wrong magnetic order, or give one to a crystal that really has none."], "values": {"static_permittivity": 14.5, "electronic_permittivity": 4.19, "ionic_permittivity": 10.4, "refractive_index": 2.05, "principal_refractive_indices": [1.997, 2.019, 2.119], "birefringence": 0.121, "reflectance_below_the_gap": 0.118, "electronic_polarisability_Å3_per_formula_unit": 41.3, "static_permittivity_tensor": [[12.9, 0, 0], [0, 16.6, 0], [0, 0, 14.2]], "electronic_permittivity_tensor": [[4.07, 0, -0.18], [0, 4.08, 0], [-0.18, 0, 4.41]], "born_charges_e": [{"site": "Sr1", "mean": 2.7, "tensor": [[2.1, -0.3, 0.34], [-0.45, 2.89, 0.03], [0.27, -0.05, 3.12]]}, {"site": "Sr2", "mean": 2.44, "tensor": [[2.5, -0.14, 0.05], [-0.15, 2.5, -0.15], [-0.03, -0.22, 2.32]]}, {"site": "Sr3", "mean": 2.56, "tensor": [[2.78, 0.24, 0.1], [0.15, 2.57, -0.07], [0.13, -0.09, 2.33]]}, {"site": "Sr4", "mean": 2.54, "tensor": [[2.75, -0.16, -0.15], [-0.21, 2.27, -0.08], [-0.1, 0.05, 2.6]]}, {"site": "Mn1", "mean": 1.76, "tensor": [[2.31, -0.4, -0.5], [-0.33, 1.29, -0.1], [-0.55, -0.14, 1.67]]}, {"site": "Mn2", "mean": 2.62, "tensor": [[2.98, 0.07, -0.61], [0.24, 2.45, 0.32], [-0.84, 0.4, 2.44]]}, {"site": "O1", "mean": -2.27, "tensor": [[-2.28, -0.29, -0.04], [-0.4, -1.82, -0.24], [0.23, -0.04, -2.72]]}, {"site": "O2", "mean": -2.08, "tensor": [[-2.77, -0.41, 0.13], [-0.56, -1.86, 0.01], [-0.21, -0.21, -1.61]]}, {"site": "O3", "mean": -2.3, "tensor": [[-1.94, -0.11, 0.4], [0, -2.6, -0.19], [0.36, -0.02, -2.36]]}, {"site": "O4", "mean": -2.14, "tensor": [[-2.47, 0.36, 0.03], [0.16, -1.75, 0.29], [0.46, 0.1, -2.19]]}, {"site": "O5", "mean": -2.25, "tensor": [[-1.89, 0.46, 0.34], [0.42, -2.66, -0.45], [0.31, -0.53, -2.2]]}, {"site": "O6", "mean": -2.23, "tensor": [[-3.02, -0.61, 0.08], [-0.61, -1.83, 0.15], [0.1, 0.2, -1.85]]}], "infrared_active_frequencies_cm-1": [73, 74, 88, 89, 91, 99, 104, 110, 110, 111, 117, 118, 125, 132, 140, 141, 151, 154, 156, 158, 165, 169, 176, 180, 180, 182, 191, 192, 196, 213, 215, 221, 226, 231, 240, 244, 250, 269, 273, 283, 287, 291, 293, 297, 304, 319, 333, 338, 351, 364, 369, 398, 403, 409, 423, 442, 446, 452, 485, 490, 507, 514, 540, 546, 573, 606, 611, 625, 634], "permittivity_that_each_adds": [0.5, 0.15, 0.05, 0.1, 0.08, 0.2, 0.19, 0.17, 0.41, 0.34, 0.04, 0.37, 0.46, 0.03, 0.14, 0.04, 0.17, 0.02, 0.01, 0.2, 0.17, 0.05, 0.19, 0.1, 0.58, 0.3, 0.32, 0.07, 0.47, 0.27, 0.69, 0.14, 0.12, 0.0, 0.15, 0.17, 0.0, 0.18, 0.05, 0.03, 0.42, 0.09, 0.02, 0.0, 0.0, 0.16, 0.0, 0.14, 0.15, 0.02, 0.28, 0.09, 0.15, 0.0, 0.02, 0.0, 0.04, 0.06, 0.04, 0.36, 0.03, 0.0, 0.03, 0.21, 0.17, 0.01, 0.12, 0.01, 0.04], "other_optical_frequencies_cm-1": [74, 84, 87, 93, 106, 108, 110, 113, 116, 126, 128, 129, 137, 139, 147, 148, 153, 159, 165, 171, 178, 179, 181, 183, 186, 199, 202, 211, 213, 224, 234, 238, 253, 262, 268, 269, 276, 288, 294, 294, 300, 304, 325, 329, 340, 343, 343, 397, 399, 407, 422, 436, 447, 449, 467, 501, 515, 541, 546, 549, 553, 591, 598, 612, 639, 644], "highest_polar_longitudinal_frequency_cm-1": 702}, "structure": {"cell": {"a": 6.957, "b": 9.649, "c": 10.038, "beta": 93.45}, "sites": [["Sr", "2a", 0, 0, 0], ["Sr", "4e", 0.1646, 0.1498, 0.2894], ["Sr", "4e", 0.3529, 0.0105, 0.6713], ["Sr", "4e", 0.5008, 0.6824, 0.4686], ["Mn", "4e", 0.07, 0.6581, 0.9344], ["Mn", "4e", 0.2631, 0.6753, 0.727], ["O", "4e", 0.0038, 0.6023, 0.738], ["O", "4e", 0.1723, 0.2293, 0.5299], ["O", "4e", 0.1792, 0.6664, 0.3295], ["O", "4e", 0.3245, 0.5772, 0.9272], ["O", "4e", 0.3362, 0.5223, 0.6239], ["O", "4e", 0.4925, 0.2429, 0.2875]], "relaxed_in": "r²SCAN+U (U = 1.7 eV on Mn)", "starting_structure": "a measured one from the Crystallography Open Database"}, "ground_state": {"method": "r²SCAN+U", "program": "dft", "energy_above_hull_meV_per_atom": 31, "magnetic_order": "antiferromagnetic"}, "notes_on_the_results": {"notes": ["Of the 10.4 that the ions add to the mean permittivity, 0.69 comes from the vibration at 215 cm⁻¹ (kinetic energy 49% Sr, 29% Mn and 22% O). The lowest vibration that adds 0.1 or more is at 73 cm⁻¹ (83% Sr and 11% O), and adds 0.50. The polar vibrations' mean frequency, weighted by what each adds and taken over inverse squares, is 149 cm⁻¹.", "The lowest optical vibration's kinetic energy is 83% Sr and 11% O, and the highest one's 87% O and 13% Mn.", "The structure's symmetry forbids piezoelectricity.", "For comparison, the crystal was relaxed again and calculated wholly in PBEsol, with a U of 3.9 eV on Mn. Its volume there is 1.5% smaller. Its gap on the k-mesh is then 1.94 eV. That gives a mean electronic permittivity of 4.74 and a static one of 16.6, with the lowest vibration at 60 cm⁻¹. That relaxation, and any run in PBEsol with phonons or Berry phases, count in this record's times, but not in its values."]}, "run_times": {"this_property": ["r²SCAN+U finite-difference Γ-point phonons with their ground state (46 atoms, 24 k-points, spin-polarised): 51 min on 16 vCPUs (AMD EPYC).", "r²SCAN+U single point with Berry-phase polarisation, 70 runs (46 atoms, 45 k-points, spin-polarised): 42 s to 1.9 min each on 16 vCPUs, summing to 88 min.", "HSE06 single point (46 atoms, 12 k-points, spin-polarised): 26 min on 16 vCPUs (AMD EPYC).", "HSE06 DFPT permittivity and Born charges with their ground state (46 atoms, 12 k-points, further k-points of its own for the field's response, spin-polarised): 30 min on 32 vCPUs (Intel Xeon).", "PBEsol+U single point, 3 runs (46 atoms, spin-polarised): from 21 s (16 k-points) to 52 s (60 k-points) on 16 vCPUs (AMD EPYC), summing to 95 s.", "PBEsol+U search for the lowest filling of the orbitals (46 atoms, 6 k-points, spin-polarised, light settings): 78 s on 4 vCPUs (Intel Xeon).", "PBEsol+U relaxation (46 atoms, 16 k-points, spin-polarised, 6 steps): 32 s on 16 vCPUs (AMD EPYC).", "PBEsol+U single point with band energies, 3 runs (46 atoms, 60 k-points, spin-polarised): from 70 s (bands at 10 k-points) to 1.9 min (bands at 30 k-points) on 16 vCPUs (AMD EPYC), summing to 4.5 min.", "PBEsol+U DFPT Γ-point phonons, permittivity and Born charges with their ground state (46 atoms, 24 k-points, further k-points of its own for the field's response, spin-polarised): 20 min on 16 vCPUs (AMD EPYC).", "Together these used 67 vCPU-hours."]}}